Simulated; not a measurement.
{"formula": "YScO3", "space_group": "Imma", "property": "core-level binding energy in X-ray photoemission", "of": {"line": "O 1s"}, "method": {"name": "HSE06 without the valence electrons' spin–orbit coupling, with a core electron taken out of one atom in a supercell of 80 atoms, and the valence electrons relaxed (ΔSCF)", "program": "dft", "known_error": "In our tests without moments, this calculation in HSE06 missed 25 measured lines of B to Ti by 0.45 eV on average, mostly on the low side."}, "notes": ["The hole leaves the supercell charged. The DFT code adds 0.48 eV for its periodic images, with the electrons' permittivity of 4.2 to 4.5 that it gives in r²SCAN.", "Counted from the valence band's top, an energy tells as much of that top as of the atom's charge, and a spectrum that is counted from the Fermi level would lie higher.", "The sites of O are numbered as the structure lists them, and a value without a site is the mean over its atoms.", "The energies are the calculation's own, with no measured line to set their scale. In the supercell, the DFT code's search for a lower state of the electrons was off. Satellites, vibrations and surfaces are left out.", "The remaining notes are on the crystal's structure and ground state.", "The gap in r²SCAN is typically 20 to 30% too narrow, by our tests."], "caution": "The crystal's structure or ground state is in some doubt; see the notes after the results.", "structure": {"cell": {"a": 5.605, "b": 8.101, "c": 5.509}, "sites": [["Y", "4e", 0, 0.25, 0.4657], ["Sc", "4a", 0, 0, 0], ["O", "4e", 0, 0.25, 0.8648], ["O", "8g", 0.25, 0.0775, 0.25]], "relaxed_in": "r²SCAN", "starting_structure": "a calculated one from the Alexandria database"}, "values": {"binding_energy_from_the_valence_band_top_eV": 526.55, "binding_energy_from_the_valence_band_top_by_site_eV": {"O1": 526.12, "O2": 526.77}, "counted_from": "the valence band's top"}, "ground_state": {"method": "r²SCAN", "program": "dft", "energy_above_hull_meV_per_atom": 83, "magnetic_order": "none"}, "notes_on_the_results": {"notes": ["The same calculation in plain r²SCAN gives a mean of 527.91 eV. Part of that difference is the core's own, and alike in all of the element's crystals.", "The remaining notes are on the crystal's structure and ground state.", "Another structure of this formula, one from the Materials Project in space group Pnma, lies 67 meV per atom below the crystal."]}, "run_times": {"this_property": ["HSE06 single point (10 atoms, 72 k-points): 13 s on 16 vCPUs (AMD EPYC).", "r²SCAN DFPT permittivity and Born charges with their ground state (10 atoms, 72 k-points, further k-points of its own for the field's response): 16 s on 16 vCPUs (Intel Xeon).", "pydefect, image-charge correction: 1 s on 4 vCPUs (Intel Xeon).", "HSE06 ΔSCF core-level binding energy from a ground state and a spin-polarised core-hole run, 2 runs (80 atoms, 9 k-points): 20 to 72 min each on 32 vCPUs (Intel Xeon).", "r²SCAN single point (10 atoms, 72 k-points): 6 s on 4 vCPUs (Intel Xeon).", "r²SCAN ΔSCF core-level binding energy from a ground state and a spin-polarised core-hole run, 2 runs (80 atoms, 9 k-points): 75 s to 2.7 min each on 16 vCPUs.", "Together these used 50 vCPU-hours."]}}